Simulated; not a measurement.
{"formula": "BaZn3V2O8(OH)2", "space_group": "R-3m", "property": "orbital make-up of the electronic states", "method": {"name": "r²SCAN, with Löwdin's projections of the states", "program": "our DFT code", "known_error": "In our tests on 61 crystals, our DFT code and VASP agreed within 0.05 eV on a centre and 1 point on a share nine times in ten, but another choice of orbitals often changes a share by 10 to 60% of itself, and typically moves a centre by 0.1 eV, or by 0.3 for an early metal's d and 0.7 for a metal's p."}, "notes": ["Our DFT code projects the states on free atoms' orbitals, made orthogonal by Löwdin's method, and our own script averages over energy, so counts and shares are approximate.", "A shell's centre is the mean energy of the middle 80% of its filled states, over all its element's atoms, and its marks are the means around their 10% and 90% points. Its count includes its share of the bonds, so a formally empty shell has one too.", "What a shell has below the lowest energy that is counted, as in the 2s bands of N, O and F, is left out, so its count can be short.", "In our tests against measurement (in arXiv:1505.05245 and arXiv:2007.11150), r²SCAN put the d states of Zn and Cd 1.6 to 3.2 eV too high.", "Energies are from the valence-band top, and states are counted down to −12 eV, or −17 for Ba 5p and Zn 3d. A shell may have gaps between its marks, so its centre is a mean and needn't be a level. Weight in a distant band can pull a mark far out, and the centre too.", "The shares of the highest filled and the lowest empty state are means over any states that are degenerate with them. Those within 0.3 eV can differ, since a flatter band nearby can outweigh that state.", "The rest of the states lies in shells that aren't named, such as most elements' outer s, or in no orbital, as between the atoms. Most metals' empty p shells aren't projected on, so their neighbours' counts and shares take in part of that weight.", "The empty d shell of Ba is projected on for the shares, and not for the counts.", "The d shell of Ba is wide enough to take in part of the neighbours' states, so its weight in the filled states can be too high.", "These states are calculated without spin–orbit coupling, which would split Ba 5p.", "The remaining notes are on the crystal's structure and ground state.", "In our tests on thirteen oxides of pentavalent V, the gap in r²SCAN was from 13% narrower than the measured one to 30% wider, and more often wider."], "structure": {"cell": {"a": 5.941, "c": 20.941}, "sites": [["Ba", "3a", 0, 0, 0], ["Zn", "9d", 0.5, 0, 0.5], ["V", "6c", 0, 0, 0.4121], ["O", "6c", 0, 0, 0.2102], ["O", "6c", 0, 0, 0.3326], ["O", "18h", 0.1607, 0.8393, 0.562], ["H", "6c", 0, 0, 0.2577]], "relaxed_in": "r²SCAN", "starting_structure": "a measured one from the Crystallography Open Database"}, "values": {"filled_shells": {"Ba 5p": {"electrons_per_atom": 5.9, "centre_eV": -10.93, "lower_mark_eV": -11.0, "upper_mark_eV": -10.6}, "Zn 3d": {"electrons_per_atom": 9.9, "centre_eV": -4.3, "lower_mark_eV": -5.4, "upper_mark_eV": -2.1}, "V 3d": {"electrons_per_atom": 3.0, "centre_eV": -3.33, "lower_mark_eV": -4.9, "upper_mark_eV": -1.9}, "O 2p": {"electrons_per_atom": 5.0, "centre_eV": -2.69, "lower_mark_eV": -5.7, "upper_mark_eV": -0.8}, "H 1s": {"electrons_per_atom": 0.3, "centre_eV": -7.0, "lower_mark_eV": -7.8, "upper_mark_eV": -3.7}}, "shares_within_0.3_eV_of_the_valence_band_top_percent": {"O 2p": 74, "Zn 3d": 22, "V 3d": 2, "the rest": 2}, "shares_within_0.3_eV_of_the_conduction_band_bottom_percent": {"V 3d": 69, "O 2p": 22, "Ba 5d": 1, "the rest": 8}, "shares_of_the_highest_filled_state_percent": {"O 2p": 76, "Zn 3d": 22, "V 3d": 1, "the rest": 2}, "shares_of_the_lowest_empty_state_percent": {"V 3d": 69, "O 2p": 17, "Ba 5d": 1, "Zn 3d": 1, "the rest": 12}}, "ground_state": {"method": "r²SCAN", "program": "our DFT code", "energy_above_hull_meV_per_atom": 0, "magnetic_order": "none"}, "notes_on_the_results": {"notes": ["The highest energy at which Ba 5p holds most of the states is −10.79 eV, and the next band begins 2.80 eV above that."]}, "run_times": {"this_property": ["Our DFT code, r²SCAN single point with density of states, 2 runs (18 atoms, 5×5×5 k-mesh, 11×11×11 k-mesh for the density of states): 19 to 20 s each on 16 vCPUs (AMD EPYC).", "Of these, the runs added for the analysis of the shells (methods run: r²SCAN) used 5.1 vCPU-minutes.", "Of these, the runs added for the analysis of the band edges (methods run: r²SCAN) used 5.3 vCPU-minutes.", "A calculation may also rest on runs that weren't added for it."]}}